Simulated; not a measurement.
{"formula": "BaAl5", "space_group": "P6/mmm", "property": "electric field gradients and quadrupole couplings", "method": {"name": "r²SCAN", "program": "dft", "known_error": "In our tests on 74 crystals, 83 quadrupole couplings of various elements lay typically 10% from the measured ones, and within 25% four times in five, though small ones can be far off."}, "notes": ["The gradients are for atoms at rest. Vzz is the tensor's principal value of largest size. A coupling is the size of eQVzz/h, for the isotope's tabulated quadrupole moment Q (Stone, IAEA, INDC(NDS)-0833, 2021). A site's number counts its element's sites in the structure's order."], "caution": "Some of these results are doubtful; see the notes after them.", "values": {"sites": {"Ba": {"Vzz_1e21_V_per_m2": 3.35, "asymmetry": 0.0, "isotope": "137Ba", "quadrupole_coupling_size_MHz": 19.1, "highest_NQR_line_MHz": 9.57}, "Al1": {"Vzz_1e21_V_per_m2": -1.59, "asymmetry": 0.0, "Vzz_axis": "along c", "isotope": "27Al", "quadrupole_coupling_size_MHz": 5.63, "highest_NQR_line_MHz": 1.69}, "Al2": {"Vzz_1e21_V_per_m2": -0.36, "asymmetry": 0.97, "isotope": "27Al", "quadrupole_coupling_size_MHz": 1.26, "highest_NQR_line_MHz": 0.336}}}, "structure": {"cell": {"a": 5.914, "c": 4.313}, "sites": [["Ba", "1a", 0, 0, 0], ["Al", "2c", "1/3", "2/3", 0], ["Al", "3g", 0.5, 0, 0.5]], "relaxed_in": "r²SCAN", "starting_structure": "a calculated one from the Open Quantum Materials Database"}, "ground_state": {"method": "r²SCAN", "program": "dft", "energy_above_hull_meV_per_atom": 76, "magnetic_order": "none"}, "notes_on_the_results": {"notes": ["At Al2, a coarser mesh of k-points changes the gradient by 8%.", "By Löwdin's projections, Al1's p orbital along the axis of Vzz holds 0.72 electrons, and the two across it 0.66 each on average; Al2's p orbital along the axis of Vzz holds 0.70 electrons, and the two across it 0.70 each on average. These counts move charge from anions to cations, so they compare only between sites with like neighbours, and to about 0.03 electron. In our tests an imbalance of under 0.2 electron followed the gradient poorly.", "At Ba, a coarser mesh of k-points may change the gradient by up to a quarter, or by 0.04 × 10²¹ V/m² where it is small.", "Where the asymmetry is near 1, Vzz's sign and axis say little."]}, "run_times": {"this_property": ["r²SCAN single point with electric field gradients (6 atoms, 3,724 k-points): 6 s on 16 vCPUs (AMD EPYC).", "r²SCAN single point with electric field gradients (6 atoms, 1,815 k-points): 10 s on 4 vCPUs (AMD EPYC).", "r²SCAN single point (6 atoms, 972 k-points): 7 s on 4 vCPUs (AMD EPYC).", "Together these used 2.7 vCPU-minutes."]}}